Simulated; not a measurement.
{"formula": "In2Sn3S7", "space_group": "P2_1/m", "property": "surface energy and band edges", "of": {"face": "(1 0 2)", "termination": "S, with S at 0.67 Å and InSnS2 at 0.83 Å beneath it as cut"}, "method": {"name": "r²SCAN on a slab, with HSE06 for the band edges that are marked so", "program": "dft", "known_error": "In our tests on ten faces, ionisation energies were on average 0.4 eV off in HSE06 and 0.8 in r²SCAN, and up to 1.1 and 1.7 too low (MgO), and seven faces' affinities 0.3 and 0.4 eV off on average, and up to 0.9 and 1.2; the surface energy is untested."}, "notes": ["The slab is bare and stoichiometric. A learned potential (PET-OMat) chose its cut and starting positions, from which r²SCAN relaxed it, with its middle held. A reconstruction may have been missed.", "The values leave out spin–orbit coupling."], "caution": "Some of these results are doubtful; see the notes after them.", "structure": {"cell": {"a": 11.529, "b": 3.791, "c": 13.237, "beta": 105.67}, "sites": [["In", "2e", 0.0193, 0.25, 0.1247], ["In", "2e", 0.9717, 0.25, 0.6095], ["Sn", "2e", 0.302, 0.25, -0.0152], ["Sn", "2e", 0.3414, 0.25, 0.7202], ["Sn", "2e", 0.3894, 0.25, 0.389], ["S", "2e", 0.1053, 0.25, 0.8191], ["S", "2e", 0.1555, 0.25, 0.3275], ["S", "2e", 0.5892, 0.25, 0.734], ["S", "2e", 0.6037, 0.25, 0.1266], ["S", "2e", 0.6195, 0.25, 0.475], ["S", "2e", 0.8603, 0.25, 0.9394], ["S", "2e", 0.8833, 0.25, 0.4104]], "relaxed_in": "r²SCAN", "starting_structure": "a calculated one from the Materials Project", "slab": {"atoms": 120, "thickness_A": 24.9, "surface_cell": {"a": 3.79, "b": 29.53, "gamma": 90.0}}}, "values": {"surface_energy_J_per_m2": 0.2, "ionisation_energy_eV": 5.3, "electron_affinity_eV": 4.6, "ionisation_energy_hse06_eV": 5.48, "electron_affinity_hse06_eV": 4.46, "gap_at_face_eV": 0.69, "tensile_surface_stress_averaged_over_directions_N_per_m": 0.1, "outer_atoms_move_out_from_slab_middle_A": {"S": 0.29}}, "ground_state": {"method": "r²SCAN", "program": "dft", "energy_above_hull_meV_per_atom": 41, "magnetic_order": "none"}, "notes_on_the_results": {"notes": ["Relaxing forms new Sn–S bonds of 2.78 Å in place of severed ones.", "It moves S atoms by up to 1.9 Å, so the values are of a face that has rearranged, and may no longer end as it was cut.", "The cut breaks 3.6 In–S (2.72 to 2.79 Å) and 1.8 Sn–S (2.59 Å) bonds per nm², besides 7.1 Sn–S (3.30 to 3.33 Å) contacts, for the two new faces together.", "The remaining notes are on the crystal's structure and ground state.", "At its size, the gap in r²SCAN is typically 20 to 40% too narrow, by our tests, and can be under half the real one."]}, "run_times": {"this_property": ["The learned potential PET-OMat, first guess at the structure, which DFT may not use (24 atoms): 7 s on 4 vCPUs (AMD EPYC).", "The learned potential PET-OMat, screening and relaxations of candidate slabs, 3 runs (at most 128 atoms): from 81 s (1 face) to 6.7 min (12 faces) on 16 vCPUs (AMD EPYC), summing to 13 min.", "r²SCAN relaxation in a fixed cell, 6 runs (cell with vacuum): from 34 s (24 atoms, 12 k-points, 9 steps) to 3.1 min (120 atoms, 6 k-points, 7 steps) on 16 vCPUs (AMD EPYC), summing to 10 min.", "r²SCAN single point, 12 runs: from 9 s (24 atoms, 10 k-points, cell with vacuum) to 98 s (120 atoms, 8 k-points, cell with vacuum) on 16 vCPUs (AMD EPYC), summing to 7.0 min.", "r²SCAN single point with band energies, 4 runs: from 14 s (24 atoms, 42 k-points, bands at 1 k-point) to 4.2 min (120 atoms, 8 k-points, bands at 15 k-points, cell with vacuum) on 16 vCPUs (AMD EPYC), summing to 7.8 min.", "r²SCAN single point with band energies (24 atoms, 36 k-points, bands at 1 k-point): 23 s on 4 vCPUs (AMD EPYC).", "HSE06 single point with band energies (24 atoms, 36 k-points, bands at 3 k-points): 42 s on 32 vCPUs (AMD EPYC).", "HSE06 single point, 3 runs (cell with vacuum): from 48 s (24 atoms, 10 k-points) to 4.9 min (72 atoms, 5 k-points) on 16 vCPUs (AMD EPYC), summing to 7.3 min.", "Together these used 12 vCPU-hours.", "These runs were for 3 cuts of its faces together."]}}